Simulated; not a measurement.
{"conductor": "RhSi (MnP type)", "space_group": "Pnma", "grain_boundary": "asymmetric 61° boundary (-7 -1 2)/(-5 3 2)", "series": ["Asymmetric high-angle grain boundaries in RhSi (MnP type)"], "method_of_the_energies": "Plane-wave PAW DFT in our DFT code, at 0 K, without vibrations or spin–orbit coupling. The periodic cell has 340 atoms, and two boundaries about 16 Å apart, which an inversion makes alike. r²SCAN relaxed its atoms (to 0.015 eV/Å, on a coarser mesh, and without the program's test for saddles) and its third vector. The energies are single points on a mesh of 14 k-points in the whole zone, in a single layer along the normal, with a Gaussian smearing of 0.15 eV extrapolated to none, and with the search for lower electronic states on. Those in PBEsol and RPBE are on r²SCAN's structures, scaled evenly to each method's own bulk volume. The plane waves fade out smoothly around 450 eV in r²SCAN, 450 eV in PBEsol and 450 eV in RPBE. The boundary's energy is the excess over the perfect crystal, strained as each grain is, on the same k-points in the plane, so that much of their error cancels.", "method_of_the_resistance": "Landauer transmission at zero bias between two semi-infinite perfect crystals, from plane-wave PAW DFT in our DFT code, in r²SCAN, PBEsol and LAK (the meta-GGA of Lebeda, Aschebrock and Kümmel), all on one structure. The junction's potential comes from a slab of 493 atoms, with about 15 Å or more of each crystal, k-points that span 38 Å or more, a Gaussian smearing of 0.1 eV and no search for lower electronic states. Each crystal's potential comes from a bulk run of its own. The plane waves fade out smoothly around 450 eV in r²SCAN, 360 eV in PBEsol and 570 eV in LAK. The conductance per area, G, is averaged over the electrons' energies at 300 K, with the atoms at rest, and is summed over 38 inequivalent k-points in r²SCAN, on a fixed mesh of 12×6. With G₁ and G₂ the perfect crystals' ballistic conductances, the specific resistance is 1/G − (1/G₁ + 1/G₂)/2, a formula that takes the arriving electrons' directions to be randomised. 1 fΩ m² is 10⁻¹⁵ Ω m². The junction is one boundary of the periodic cell, cut midway to the next on each side, and not relaxed again. The program's second, refined self-consistent run was left out.", "structure_found_by": "Learned potentials only proposed the structures. 4 independent searches, and one more from their best, made 5,262 trials on the learned PET-MAD-XS, many with annealing, that varied the grains' slide and the boundary's number of atoms, and exchanged unlike atoms, at the crystal's own composition. The learned PET-MAD ranked the best, and another learned potential annealed the lowest again. r²SCAN relaxed 27 candidates, and this is the lowest that ended soundly, as the relaxation's mesh ranked them. No larger repeat was tried, and the search kept the boundary to a layer about 10 Å thick.", "tests": "These tests began from our usual meshes, which have a single layer of k-points along the normal. We tested one randomly drawn high-angle boundary in each of nine conductors, in r²SCAN. Grains about 1.7 times as thick changed the energy by at most 3%. Outside MoSi2, they changed the resistance by 4% in Cu and by under 2% in the rest. In six, 18 Å of each crystal in place of 11, and a finer sum over k-points, each changed the resistance by under 1%. MoSi2's changed by 7% with a longer slab and by 2% with a finer sum. Searches twice as long, from other seeds, changed the energy by at most 1.9% for eight boundaries in elemental metals and eight in compounds, but two of their resistances by 5 and 9%. For one boundary each in CoAl, RhAl, IrAl, NiSi and NiSi2, 22 Å of each crystal in place of 15 changed the resistance by at most 0.4%, though a crystal's potential had strayed by up to 0.5 eV. On 15 ordered grain boundaries in 11 conductors, 25 Å of each crystal in the slab changed the resistance by at most 0.5%. As a second code, SIESTA with TBtrans repeated 21 of our smaller general boundaries and faults in PBEsol, on the same structures and by the same formula. Of those, 9 had guests, and all were drawn at random. Our DFT code's whole resistance differed from SIESTA's by a median 0.9%, and by at most 19%.", "lab_check": "We found no usable measurement of the resistance of a boundary or fault in such a compound. On elemental metals' clean boundaries this method missed its lab check, as in earlier studies, since real polycrystals resisted up to several times as much. These energies haven't been compared with measurements.", "geometry": {"chosen": "At random, from the boundaries with unlike planes on the two sides that fit a small periodic cell, are turned by over 15° and lie over 10° from a symmetric one. It stands for a general boundary, but isn't a draw from a real film's.", "lower grain": {"plane": "(-7 -1 2)", "along_x": "[0 -2 -1]"}, "upper grain": {"plane": "(-5 3 2)", "along_x": "[-1 -1 -1]"}, "disorientation_deg": 61, "that_smallest_equivalent_rotation's_axis_from_the_boundary's_normal_deg": 77, "largest_strain_of_either_grain_in_the_plane_percent": 0.93, "r²SCAN_lattice_constants_A": [5.544, 3.09, 6.379]}, "doubts": ["Some of these results are doubtful; see the notes after them."], "energy_J_m2": {"r²SCAN": 1.23, "PBEsol": 1.22, "RPBE": 1.08}, "resistance": {"r²SCAN": {"specific_resistance_fOhm_m2": 10.0, "conductance_per_fOhm_m2": 0.06777, "perfect_crystal's_ballistic_conductance_per_fOhm_m2": {"lower grain": 0.174, "upper grain": 0.272}, "percent_of_channels_reflected": {"lower grain": 61.0, "upper grain": 75.1}, "percent_that_must_reflect_for_want_of_a_channel_at_the_same_wavevector_of_this_cell": {"lower grain": 1.0, "upper grain": 37.0}, "change_in_the_resistance_on_every_other_k_point_percent": 4.8}, "PBEsol": {"specific_resistance_fOhm_m2": 9.51, "conductance_per_fOhm_m2": 0.07062, "perfect_crystal's_ballistic_conductance_per_fOhm_m2": {"lower grain": 0.178, "upper grain": 0.271}, "percent_of_channels_reflected": {"lower grain": 60.4, "upper grain": 74.0}, "percent_that_must_reflect_for_want_of_a_channel_at_the_same_wavevector_of_this_cell": {"lower grain": 1.0, "upper grain": 35.0}, "change_in_the_resistance_on_every_other_k_point_percent": 5.1}, "LAK": {"specific_resistance_fOhm_m2": 10.9, "conductance_per_fOhm_m2": 0.06308, "perfect_crystal's_ballistic_conductance_per_fOhm_m2": {"lower grain": 0.167, "upper grain": 0.26}, "percent_of_channels_reflected": {"lower grain": 62.2, "upper grain": 75.7}, "percent_that_must_reflect_for_want_of_a_channel_at_the_same_wavevector_of_this_cell": {"lower grain": 2.0, "upper grain": 37.0}, "change_in_the_resistance_on_every_other_k_point_percent": 2.7}}, "its_range_across_methods_as_percent_of_their_mean": 14.0, "resistivity_that_one_such_boundary_across_a_line_every_10_nm_would_add_uOhm_cm": {"r²SCAN": 100, "PBEsol": 95.1, "LAK": 109}, "resistance_over_that_of_a_wall_that_scatters_every_electron_at_random": {"r²SCAN": 2.1, "PBEsol": 2.0, "LAK": 2.2}, "copper_by_the_same_methods": {"of": "the mean of six asymmetric high-angle grain boundaries", "specific_resistance_fOhm_m2": {"r²SCAN": 0.185, "PBEsol": 0.184, "LAK": 0.19}, "this_one's_over_that": {"r²SCAN": 54, "PBEsol": 52, "LAK": 57}}, "another_form_of_this_boundary": {"about": "In r²SCAN, the highest form on which one of the searches ended, as the relaxation's mesh ranked them.", "energy_J_m2": 1.39, "specific_resistance_fOhm_m2": 8.88}, "the_boundary": {"about": "In r²SCAN, against the perfect crystal with as many atoms. An atom is disturbed if its dozen or so nearest neighbours lie, as a root mean square, over 0.24 Å from their places on either side, where one of the wrong element counts as missing.", "repeat's_area_A2": 147.6, "excess_volume_A3_per_A2": 0.18, "disturbed_atoms_per_nm2": 37.3, "thickness_of_their_layer_A": 6.2, "change_in_pairs_within_2.75_A_per_nm2": {"Si–Si": -5.4, "Si–Rh": -10.2, "Rh–Rh": 2.0}, "shortest_distances_A": {"Si–Si": {"here": 2.49, "in_the_bulk": 2.66}, "Si–Rh": {"here": 2.29, "in_the_bulk": 2.41}, "Rh–Rh": {"here": 2.72, "in_the_bulk": 2.84}}, "roomiest_hole's_distance_to_its_atoms_A": {"here": 2.2, "in_the_bulk": 2.03}}, "structure": {"repeat_in_the_plane_A": [[8.9398, 0.0, 0.0], [-2.5782, 16.5149, 0.0]], "lower_crystal": {"fills_the_heights_below_A": 0.0, "vectors_A": [[-8.9398, 0.0, 0.0], [2.5782, -16.5149, 0.0], [2.1848, 2.093, 0.7443]], "atoms_A": [["Si", 7.468, 2.719, -0.111], ["Si", 10.412, -2.719, 0.111], ["Si", 9.217, 0.172, 1.92], ["Si", 8.662, -0.172, -1.92], ["Rh", 10.413, -0.321, -0.127], ["Rh", 7.466, 0.321, 0.127], ["Rh", 10.84, -1.65, 2.337], ["Rh", 7.04, 1.65, -2.337]]}, "atoms_between_A": [["Rh", 7.45, 0.313, 0.106], ["Si", -1.054, 13.816, 0.121], ["Rh", 1.712, 8.574, 0.131], ["Si", 6.248, 6.086, 0.29], ["Si", 2.331, 12.526, 0.448], ["Rh", 3.612, 1.754, 0.629], ["Rh", 6.88, 10.048, 0.636], ["Si", 0.668, 4.803, 0.639], ["Rh", 0.654, 2.406, 0.85], ["Rh", 3.955, 10.696, 0.856], ["Si", 1.099, 15.88, 0.857], ["Si", -0.468, 8.188, 1.042], ["Si", 4.502, 14.574, 1.165], ["Rh", 0.15, 12.156, 1.365], ["Si", 2.883, 6.871, 1.366], ["Rh", 5.793, 3.834, 1.395], ["Si", 5.795, 1.463, 1.594], ["Rh", 2.844, 4.483, 1.596], ["Rh", 6.141, 12.78, 1.618], ["Si", 1.763, 10.298, 1.773], ["Si", 0.274, 0.163, 1.916], ["Si", 5.135, 8.99, 2.117], ["Rh", 7.985, 5.946, 2.124], ["Rh", 2.329, 14.248, 2.13], ["Rh", 5.063, 6.597, 2.318], ["Si", 7.975, 3.562, 2.327], ["Rh", -0.611, 14.903, 2.356], ["Si", 3.965, 12.399, 2.563], ["Si", 2.403, 2.276, 2.647], ["Rh", 4.412, 16.306, 2.814], ["Si", -1.621, 11.112, 2.876], ["Rh", 1.275, 8.009, 2.884], ["Rh", 7.32, 8.73, 3.099], ["Rh", 4.06, 0.428, 3.115], ["Si", 1.212, 5.646, 3.132], ["Si", 6.149, 14.485, 3.276], ["Si", 4.561, 4.39, 3.388], ["Rh", 3.507, 10.138, 3.57], ["Rh", 0.242, 1.881, 3.592], ["Si", 0.62, 13.243, 3.63], ["Si", 3.447, 7.754, 3.783], ["Rh", 0.585, 10.842, 3.801], ["Rh", 6.195, 2.512, 3.921], ["Si", 1.91, 0.089, 4.108], ["Si", 6.787, 6.543, 4.114], ["Rh", 2.4, 3.976, 4.354], ["Rh", 5.723, 12.239, 4.412], ["Si", 2.727, 15.359, 4.462], ["Rh", 2.806, 12.952, 4.584], ["Rh", -0.571, 4.54, 4.619], ["Si", 5.667, 9.905, 4.628], ["Si", 3.969, 2.158, 4.698], ["Si", 0.099, 8.577, 4.866], ["Si", 7.435, 0.741, 4.93], ["Rh", 4.648, 6.099, 5.093], ["Rh", -0.998, 14.42, 5.095], ["Rh", 4.93, 14.906, 5.246], ["Si", -1.043, 12.004, 5.28], ["Si", 6.161, 4.325, 5.458], ["Rh", 1.673, 6.653, 5.461], ["Si", 2.316, 10.65, 5.498], ["Si", 0.744, 2.952, 5.862], ["Rh", 6.875, 8.272, 5.869], ["Rh", 1.162, 16.399, 5.96], ["Rh", 3.905, 8.762, 6.05], ["Rh", 0.458, 0.469, 6.075], ["Si", -0.568, 6.372, 6.099], ["Si", 1.191, 14.051, 6.2], ["Rh", 0.161, 10.297, 6.562], ["Rh", 7.311, 2.565, 6.605], ["Si", 4.645, 12.895, 6.613], ["Si", 3.465, 4.883, 6.716], ["Rh", 2.875, 2.603, 6.784], ["Si", 1.68, 8.543, 6.892], ["Si", 5.104, 1.473, 6.955], ["Si", 6.548, 14.807, 6.988], ["Rh", 6.196, 11.033, 6.996], ["Rh", 2.291, 12.206, 7.188], ["Si", 5.18, 7.175, 7.301], ["Rh", -0.651, 12.969, 7.487], ["Si", 3.972, 10.603, 7.516], ["Rh", 3.327, 14.747, 7.614], ["Rh", 2.851, 6.921, 8.067], ["Si", 8.546, 1.083, 8.174], ["Si", 7.294, 4.424, 8.176], ["Si", 0.703, 5.79, 8.209], ["Rh", 7.326, 6.792, 8.215], ["Si", -0.975, 9.119, 8.227], ["Rh", 5.088, 3.413, 8.349], ["Rh", 0.526, 3.345, 8.371], ["Si", 1.53, 16.167, 8.672], ["Si", 0.613, 11.387, 8.77], ["Rh", 1.891, 0.694, 8.781], ["Rh", 6.319, 0.768, 8.855], ["Rh", 5.901, 13.715, 8.918], ["Si", -0.691, 14.858, 8.963], ["Si", 2.829, 3.048, 9.133], ["Rh", 1.378, 13.724, 9.245], ["Si", 4.096, 5.331, 9.455], ["Rh", -1.673, 11.087, 9.535], ["Rh", 2.811, 11.072, 9.636], ["Si", 2.797, 8.713, 9.642], ["Si", 5.128, 10.068, 9.653], ["Si", 3.691, 13.431, 9.725], ["Rh", 4.985, 7.625, 9.796], ["Rh", 0.541, 7.651, 9.804], ["Si", 4.991, 15.667, 10.073], ["Rh", 1.854, 4.983, 10.26], ["Rh", 6.336, 5.006, 10.312], ["Si", 6.237, 2.588, 10.362], ["Si", -0.408, 3.917, 10.49], ["Rh", 4.001, 1.494, 10.511], ["Rh", 8.477, 1.497, 10.55], ["Si", 7.249, 7.31, 10.602], ["Si", -0.421, 9.594, 10.912], ["Rh", 2.773, 15.411, 10.957], ["Rh", -1.746, 15.373, 11.004], ["Si", -1.794, 12.965, 11.066], ["Rh", 4.957, 11.912, 11.247], ["Rh", 0.437, 11.898, 11.253], ["Si", 0.487, 14.326, 11.271], ["Si", 1.791, 1.149, 11.272], ["Rh", 6.279, 9.265, 11.704], ["Si", 3.039, 3.449, 11.707], ["Rh", 1.812, 9.261, 11.755], ["Si", 1.736, 6.844, 11.813], ["Si", 4.025, 8.171, 11.914], ["Rh", 3.951, 5.767, 11.978], ["Rh", -0.495, 5.773, 12.018], ["Si", 2.704, 11.578, 12.046], ["Si", 3.957, 13.885, 12.377], ["Rh", 5.289, 3.132, 12.482], ["Rh", 0.806, 3.111, 12.496], ["Si", 5.227, 0.715, 12.538], ["Si", 7.496, 2.061, 12.673], ["Rh", 4.876, 16.182, 12.676], ["Rh", 0.403, 16.163, 12.74], ["Si", 6.196, 5.438, 12.785], ["Si", 7.453, 7.742, 13.18], ["Rh", 1.728, 13.514, 13.214], ["Rh", 6.201, 13.533, 13.215], ["Si", 6.155, 11.115, 13.279], ["Si", -0.524, 12.448, 13.389], ["Rh", -0.556, 10.053, 13.413], ["Rh", 3.931, 10.051, 13.442], ["Si", -1.838, 15.816, 13.515], ["Si", 2.001, 1.595, 13.919], ["Rh", 0.771, 7.396, 13.951], ["Rh", 5.217, 7.374, 13.956], ["Si", 0.708, 4.979, 14.045], ["Si", 2.981, 6.301, 14.115], ["Rh", 2.924, 3.899, 14.183], ["Rh", 7.4, 3.912, 14.205], ["Si", 1.683, 9.689, 14.233], ["Si", 2.93, 11.988, 14.653], ["Rh", 4.257, 1.252, 14.688], ["Rh", 8.701, 1.237, 14.701], ["Si", 1.623, 15.364, 14.786], ["Si", 6.476, 0.17, 14.83], ["Rh", 3.842, 14.29, 14.903], ["Rh", -0.616, 14.291, 14.937], ["Si", 5.167, 3.548, 14.985], ["Si", 6.408, 5.849, 15.395], ["Rh", 0.692, 11.619, 15.427], ["Rh", 5.177, 11.635, 15.427], ["Si", 5.122, 9.23, 15.506], ["Si", -1.54, 10.548, 15.567], ["Rh", 7.341, 8.147, 15.651], ["Rh", 2.889, 8.163, 15.654], ["Si", 6.084, 13.926, 15.703]], "upper_crystal": {"fills_the_heights_above_A": 15.916, "vectors_A": [[8.9398, 0.0, 0.0], [-2.5782, 16.5149, 0.0], [3.4948, -6.1324, 0.7366]], "atoms_A": [["Si", 6.087, 13.928, 15.712], ["Si", 10.831, 10.092, 16.855], ["Si", 9.528, 13.469, 16.98], ["Si", 7.39, 10.55, 15.588], ["Rh", 9.625, 11.614, 15.427], ["Rh", 7.292, 12.406, 17.141], ["Rh", 11.745, 12.395, 17.128], ["Rh", 5.172, 11.624, 15.44]]}}, "notes_on_the_results": {"doubts": ["Fewer than two of the independent searches ended on a form that r²SCAN puts within 0.03 J/m² of this one, so a lower one may well exist.", "In r²SCAN, PBEsol and LAK: a crystal has few channels. "]}, "run_times": ["r²SCAN relaxation of the bulk, in our DFT code (8 atoms): 8 s on one H100.", "r²SCAN relaxation of the two strained crystals, in our DFT code (8 atoms): 35 s on one H100.", "search for the boundary's low forms, on the learned potentials PET-MAD-XS and PET-MAD, 5 runs: 8,000 to 8,051 s each on 32 vCPUs (AMD EPYC).", "anneals by molecular dynamics, and relaxations with a learned potential, and not DFT, 3 runs (328 to 340 atoms): 492 to 652 s each on one shared H100.", "r²SCAN relaxation of a form of the boundary, in our DFT code, 27 runs (328 to 356 atoms): 139 to 877 s each on 32 vCPUs (AMD EPYC, AMD EPYC 9755, Intel Xeon).", "r²SCAN single points of the grains' perfect crystals, in our DFT code, 2 runs (8 atoms): 17 to 171 s each on 16 vCPUs (AMD EPYC, Intel Xeon 6975P-C).", "r²SCAN single point of the bicrystal, in our DFT code (340 atoms): 120 s on one H100.", "PBEsol relaxation of the bulk, in our DFT code (8 atoms): 14 s on one H100.", "PBEsol single point of the bicrystal, in our DFT code (340 atoms): 1,556 s on 32 vCPUs (Intel Xeon).", "PBEsol single points of the grains' perfect crystals, in our DFT code (8 atoms): 95 s on 16 vCPUs (Intel Xeon 6975P-C).", "RPBE relaxation of the bulk, in our DFT code (8 atoms): 15 s on one H100.", "RPBE single point of the bicrystal, in our DFT code (340 atoms): 1,575 s on 32 vCPUs (AMD EPYC).", "RPBE single points of the grains' perfect crystals, in our DFT code (8 atoms): 180 s on 16 vCPUs (Intel Xeon).", "r²SCAN transmission in our DFT code, 2 runs (493 atoms): 624 to 627 s each on one H100.", "PBEsol transmission in our DFT code (493 atoms): 383 s on one H100.", "LAK transmission in our DFT code (493 atoms): 871 s on one H100.", "r²SCAN single point of the bicrystal, in our DFT code (336 atoms): 3,857 s on 32 vCPUs (Intel Xeon)."]}